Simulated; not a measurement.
{"formula": "CaAl4O7", "space_group": "C2/c", "property": "core-level binding energy in X-ray photoemission", "of": {"line": "Al 2p3/2"}, "method": {"name": "HSE06 without the valence electrons' spin–orbit coupling, with a core electron taken out of one atom in a supercell of 48 atoms, and the valence electrons relaxed (ΔSCF)", "program": "dft", "known_error": "In our tests without moments, this calculation in HSE06 missed 25 measured lines of B to Ti by 0.45 eV on average, mostly on the low side."}, "notes": ["The hole leaves the supercell charged. The DFT code adds 0.91 eV for its periodic images, with the electrons' permittivity of 2.6 to 2.8 that it gives in r²SCAN.", "Counted from the valence band's top, an energy tells as much of that top as of the atom's charge, and a spectrum that is counted from the Fermi level would lie higher.", "The sites of Al are numbered as the structure lists them, and a value without a site is the mean over its atoms.", "The energies are the calculation's own, with no measured line to set their scale. In the supercell, the DFT code's search for a lower state of the electrons was off. Satellites, vibrations and surfaces are left out.", "The remaining notes are on the crystal's structure and ground state.", "The gap in r²SCAN is typically 20 to 30% too narrow, by our tests."], "values": {"binding_energy_from_the_valence_band_top_eV": 71.01, "binding_energy_from_the_valence_band_top_by_site_eV": {"Al1": 71.17, "Al2": 70.84}, "counted_from": "the valence band's top"}, "structure": {"cell": {"a": 12.856, "b": 8.875, "c": 5.449, "beta": 106.51}, "sites": [["Ca", "4e", 0, 0.1937, 0.25], ["Al", "8f", 0.1204, 0.4405, 0.7443], ["Al", "8f", 0.1632, 0.0861, 0.8038], ["O", "4e", 0, 0.468, 0.25], ["O", "8f", 0.1153, 0.0533, 0.0689], ["O", "8f", 0.1185, 0.2549, 0.6488], ["O", "8f", 0.1929, 0.4435, 0.0809]], "relaxed_in": "r²SCAN", "starting_structure": "a measured one from the Crystallography Open Database"}, "ground_state": {"method": "r²SCAN", "program": "dft", "energy_above_hull_meV_per_atom": 2, "magnetic_order": "none"}, "notes_on_the_results": {"notes": ["The same calculation in plain r²SCAN gives a mean of 73.35 eV. Part of that difference is the core's own, and alike in all of the element's crystals."]}, "run_times": {"this_property": ["HSE06 single point (24 atoms, 18 k-points): 1.9 min on 16 vCPUs (Intel Xeon).", "r²SCAN DFPT permittivity and Born charges with their ground state (24 atoms, 36 k-points): 2.4 min on 16 vCPUs (AMD EPYC).", "pydefect, image-charge correction: 2 s on 4 vCPUs (Intel Xeon).", "HSE06 ΔSCF core-level binding energy from a ground state and a spin-polarised core-hole run, 2 runs (48 atoms, 9 k-points): 8.1 to 9.7 min each on 16 vCPUs (AMD EPYC).", "r²SCAN single point (24 atoms, 18 k-points): 6 s on 4 vCPUs (AMD EPYC).", "r²SCAN ΔSCF core-level binding energy from a ground state and a spin-polarised core-hole run, 2 runs (48 atoms, 9 k-points): 32 to 54 s each on 16 vCPUs.", "Together these used 6.3 vCPU-hours."]}}